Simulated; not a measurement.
{"formula": "AgGa9Al2", "space_group": "C2/m", "property": "orbital make-up of the electronic states", "method": {"name": "r²SCAN, with Löwdin's projections of the states", "program": "our DFT code", "known_error": "In our tests on 61 crystals, our DFT code and VASP agreed within 0.05 eV on a centre and 1 point on a share nine times in ten, but another choice of orbitals often changes a share by 10 to 60% of itself, and typically moves a centre by 0.1 eV, or by 0.3 for an early metal's d and 0.7 for a metal's p."}, "notes": ["Our DFT code projects the states on free atoms' orbitals, made orthogonal by Löwdin's method, and our own script averages over energy, so counts and shares are approximate.", "A shell's centre is the mean energy of the middle 80% of its filled states, over all its element's atoms, and its marks are the means around their 10% and 90% points. Its count includes its share of the bonds, so a formally empty shell has one too.", "Energies are from the Fermi level, and states are counted down to −12 eV, or −17 for Ga 4s, Ga 4p and Al 3p. A shell may have gaps between its marks, so its centre is a mean and needn't be a level. Weight in a distant band can pull a mark far out, and the centre too.", "Densities of states are of both spins, and are converged to about 5%, except beside narrow peaks and in dips. Those at the Fermi level are averaged over about 0.1 eV, so beside a steep edge they take in its tail.", "The rest of the states lies in shells that aren't named, such as most elements' outer s, or in no orbital, as between the atoms. Most metals' empty p shells aren't projected on, so their neighbours' counts and shares take in part of that weight."], "values": {"filled_shells": {"Ag 4d": {"electrons_per_atom": 9.7, "centre_eV": -5.51, "lower_mark_eV": -6.5, "upper_mark_eV": -4.3}, "Ga 4s": {"electrons_per_atom": 1.2, "centre_eV": -5.78, "lower_mark_eV": -10.1, "upper_mark_eV": -1.3}, "Ga 4p": {"electrons_per_atom": 1.9, "centre_eV": -4.16, "lower_mark_eV": -9.0, "upper_mark_eV": -0.8}, "Al 3p": {"electrons_per_atom": 1.9, "centre_eV": -4.14, "lower_mark_eV": -9.2, "upper_mark_eV": -0.8}}, "states_at_the_fermi_level_per_eV_per_atom": 0.34, "mean_states_per_eV_per_atom_in_ranges_from_the_fermi_level": {"−1.5 to 0 eV": 0.34, "−0.3 to 0 eV": 0.33, "0 to 0.3 eV": 0.32, "0 to 1.5 eV": 0.35}, "shares_at_the_fermi_level_percent": {"Ga 4p": 55, "Ga 4s": 23, "Al 3p": 11, "Ag 4d": 2, "the rest": 9}, "states_at_the_fermi_level_per_eV_per_atom_of_its_element": {"Ag 4d": 0.069, "Ga 4s": 0.1, "Ga 4p": 0.25, "Al 3p": 0.23}}, "structure": {"cell": {"a": 8.455, "b": 6.504, "c": 8.159, "beta": 106.11}, "sites": [["Ag", "2a", 0, 0, 0], ["Ga", "2b", 0, 0.5, 0], ["Ga", "4f", 0.25, 0.25, 0.5], ["Ga", "4i", 0.5012, 0, 0.3347], ["Ga", "8j", 0.2505, 0.2488, 0.1668], ["Al", "4i", 0.0021, 0, 0.3318]], "relaxed_in": "r²SCAN", "starting_structure": "a calculated one from the Alexandria database"}, "ground_state": {"method": "r²SCAN", "program": "our DFT code", "energy_above_hull_meV_per_atom": 120, "magnetic_order": "none"}, "notes_on_the_results": {"notes": ["Within 1.5 eV of the Fermi level the density of states, per eV and atom and averaged over about 0.1 eV, is highest (0.41) at +0.80 eV. Within 1.5 eV of the Fermi level it is lowest (0.31) at +0.45 eV."]}, "run_times": {"this_property": ["Our DFT code, r²SCAN single point with density of states (12 atoms, 245 k-points, 1,521-point k-mesh for the density of states): 26 s on 16 vCPUs (AMD EPYC)."]}}